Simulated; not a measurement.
{"formula": "Sr2MgPd4Si3", "space_group": "P-4m2", "property": "optical response and colour of a metal", "method": {"name": "r²SCAN", "program": "dft", "known_error": "In our tests on 21 metals, its reflectance near 633 nm missed the measured one by 4 percentage points in the median, but by 19 to 28 in copper, TiN and AuAl₂, and in an earlier test by 38 in VN."}, "notes": ["The spectrum is that of independent particles, without local fields or spin–orbit coupling. The free electrons' damping isn't calculated, but taken as 0.1 eV. The transitions between bands are smeared by 0.1 eV, and their lifetimes, which would smooth peaks and dips, are left out.", "A reflectance is a flat surface's at normal incidence, and the colour is that of its mirror reflection in daylight. They and ε are means over polarisations. The film is free-standing and has that mean ε, and the sunlight is AM1.5G. The sphere is far smaller than the wavelength, and a value for a range is a mean over photon energy. The dip is the lowest clear local minimum from 390 to 750 nm, and its place is only rough.", "The lowest plasmon is taken as the first energy at which ε₁ rises through zero with an ε₂ under 2, or under 5 if that zero is sharp. The strongest peak of energy loss can lie far higher. Over 8 eV ε₁ often grazes zero, so the plasmon can be many eV wide, and another zero could have counted. Its energy hasn't been tested against measurement."], "structure": {"cell": {"a": 4.341, "c": 10.163}, "sites": [["Sr", "2g", 0, 0.5, 0.255], ["Mg", "1a", 0, 0, 0], ["Pd", "1c", 0.5, 0.5, 0.5], ["Pd", "1d", 0, 0, 0.5], ["Pd", "2g", 0, 0.5, 0.8604], ["Si", "1b", 0.5, 0.5, 0], ["Si", "2g", 0, 0.5, 0.6182]], "relaxed_in": "r²SCAN", "starting_structure": "a calculated one from the Alexandria database"}, "values": {"unscreened_plasma_energy_of_free_electrons_eV": 4.49, "least_unscreened_plasma_energy_over_polarisations_eV": 3.71, "polarisation_of_plasmon_and_onset": "across c", "lowest_plasmon_eV": 13.02, "interband_onset_eV": null, "reflectance_percent": {"450 nm": 45, "550 nm": 62, "633 nm": 64, "650 nm": 64}, "permittivity_at_633_nm": {"ε1": -8.8, "ε2": 11}, "dip_in_reflectance": {"wavelength_nm": 390, "reflectance_percent": 34}, "interband_ε2": {"0.5 eV": 80, "0.75 eV": 45, "1 eV": 29, "1.25 eV": 20, "1.5 eV": 17, "2 eV": 10, "3 eV": 6.3, "5 eV": 5.0}, "plasmonic_quality_−ε1/ε2_at_633_nm": 0.83, "colour_CIELAB": {"L*": 82, "a*": -2, "b*": 15, "C*": 15}, "sunlight_absorbed_by_an_opaque_piece_percent": 35, "daylight_through_a_10_nm_film_percent": 44, "width_of_hyperbolic_range_eV": 0.0, "absorption_of_a_small_sphere_in_water_um2_per_um3": {"400 to 700 nm": 34, "700 to 1350 nm": 6.1}, "mean_interband_ε2_from_800_to_2500_nm": 34}, "ground_state": {"method": "r²SCAN", "program": "dft", "energy_above_hull_meV_per_atom": 33, "magnetic_order": "none"}, "notes_on_the_results": {"notes": ["The free electrons' plasma energy is 4.49 eV (4.8 across c and 3.7 along c). The plasmon is given for light polarised across c, where the crystal conducts best. That polarisation's ε₁ first rises through zero at 2.77 eV, but with an ε₂ of 7.3 that is too damped to count as a plasmon. The lowest zero that is sharp, or has little loss, is the plasmon at 13.02 eV.", "For light polarised across c, the ε₂ of the transitions between bands is already over 1 at 0.3 eV, the lowest energy that is looked at, so no onset is given. A clear window, in which it stays under 1 just above the plasmon, is looked for only where the plasmon lies under 5 eV.", "At 633 nm, by axis, ε is −5.1 + 12i across c and −16 + 8.2i along c. Depending on the polarisation, it reflects 56% across c and 82% along c, a contrast of 26 points.", "Between 0.5 and 5 eV, a small sphere of it in water absorbs with its most prominent peak at 2.83 eV, where its cross-section for each volume is 56 μm² per μm³ and ε is −3.3 + 2.9i for the polarisation that absorbs most. The sphere's plasmon needs ε₁ near −3.5 and a small ε₂.", "From 5.46 eV to 6.97 eV, ε₁ is negative for one polarisation and positive for another, and that is the widest of several such stretches. But to count as hyperbolic it has to be larger in size than ε₂ in both, and no such range is 0.05 eV wide. Within that stretch it comes nearest at 5.80 eV, where ε is 0.80 + 4.6i across c and −1.1 + 5.3i along c."]}, "run_times": {"this_property": ["r²SCAN single point with independent-particle optics (10 atoms, 294 k-points, 147-point k-mesh for the optics, 147 bands, k·p interpolation between the k-points): 63 s on 4 vCPUs (AMD EPYC)."]}}